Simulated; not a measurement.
{"material": "Al0.67Sc0.33N with La on 16.7% of the cation sites, as a (0001) film at 0% biaxial strain", "series": ["Wurtzites with 8 La on cation sites, in a cell of 48 formula units, as a film at 0% strain: the host changes", "Al0.67Sc0.33N with 8 X on cation sites, in a cell of 48 formula units, as a film at 0% strain: the element X changes", "Al0.67Sc0.33N with n La on cation sites, in a cell of 48 formula units, as a film at 0% strain: the number n changes", "Al0.67Sc0.33N with 8 La on cation sites, in a cell of 48 formula units, as a film: the strain changes"], "method": "Plane-wave PAW DFT in our DFT code, with static nuclei, in a neutral periodic cell of 48 formula units, Al24Sc16La8N48. Structures were searched with the learned potential PET-MAD, which also proposed the steps, and relaxed on r²SCAN+rVV10's forces at the k-point (¼, ¼, ¼). Values in r²SCAN, PBEsol and LDA are each relaxed again in that functional, on its own lattice, and HSE06's are single points on the r²SCAN+rVV10 structures. Energies, gaps and charges are taken on four k-points that include Γ, after a search for lower electronic states, which also tries spin in the main method, and in the others if the gap is narrow. A gap is between the last filled and the first empty level there, a defect's included. The smooth cutoff is centred at 570 eV, or 510 eV in HSE06. The film is a bulk cell with no surfaces, whose plane is held at this strain from the same composition's stress-free wurtzite phase (positive is tensile). Its height is free. The cations are in one fixed quasi-random arrangement. Coordinations are Hoppe's effective ones, with their weighted bond lengths. The dopants' and vacancies' sites aren't searched again in the reversed state, so it can differ in energy. Uniform reversal is a climbing elastic band on which the columns of atoms along c are held in step. The atoms are otherwise free. A barrier is its top over the starting state. That top wasn't tested for a second unstable direction, so a lower way may lie beside it. The polarisation is half the charge that a reversal moves along c, by Berry phases. Those phases, and the images' and the reversed state's energies, are at (¼, ¼, ¼). The steepest slope is the field along c at which the band's own path would run downhill throughout. Nothing is relaxed in a field, so it only estimates the intrinsic coercive field. Real films switch by nuclei and moving walls, at lower fields. The free path holds no atoms, and its barrier depends on the cell's size. It was searched with PET-MAD, on which its way between the saddles rests. The other methods have only the saddle that is highest in the main one.", "known_errors": ["The checks against measurements give mean differences, for r²SCAN+rVV10 unless another method is named. Our marks were set beforehand. A value's is in brackets, and changes between compositions or stresses have to be within 50% of their size, with 80% going the right way.", "The polarisation, against the remanent one of AlScN, AlBN, AlYN, AlGdN, GaScN and ZnMgO films: 7% off on 15 values (mark 10%); the changes are 37% off; 6 of 6 go the right way. This met our marks.", "The steepest slope of a uniform reversal's energy against its polarisation, in stress-free cells, against alloy films' coercive fields: 4.0 times as large on 9 values (mark 50%). This missed our marks. In clamped AlScN it's 6 times. Films switch by nuclei and moving walls.", "That slope's relative changes, against those of coercive fields: the changes are 39% off; 12 of 14 go the right way. This met our marks.", "Barriers have no measured values. Other dopants weren't checked, nor the effects of vacancies.", "VASP's r²SCAN+rVV10 differs by 1% on 6 barriers (of 228 meV per formula unit on average).", "In undoped crystals, on 24 barriers (of 409 meV per formula unit on average), the differences from the RPA are 3% for r²SCAN+rVV10, 4% for r²SCAN, 8% for PBEsol, 4% for LDA and 2% for HSE06.", "The free path is searched twice, the second time harder, and the lower sound one is kept. ", "Our DFT code warns that the Berry phases' mesh is coarse, but 2×2×4 k-points changed 7 polarisations by 0.2% at most.", "Another quasi-random arrangement of the dopants changed 12 uniform barriers by 4% on average, and 19 meV per formula unit at most."], "starting_state": {"r²SCAN+rVV10": {"a_A": 3.417, "c_A": 5.159, "c_over_a": 1.51, "mean_u": 0.3998, "least_and_most_buckling_of_a_column_A": [0.2, 0.72], "volume_per_cation_site_A3": 26.08, "by_element": {"Al": {"coordination": 3.9, "bond_A": 1.922, "bader_charge_e": 2.48}, "Sc": {"coordination": 4.1, "bond_A": 2.112, "bader_charge_e": 1.87}, "La": {"coordination": 4.2, "bond_A": 2.377, "bader_charge_e": 1.81}, "N": {"coordination": 3.4, "bond_A": 1.99, "bader_charge_e": -2.16}}, "mean_stress_in_the_plane_GPa": 0.0}, "gap_eV": {"r²SCAN+rVV10": 2.48, "HSE06": 3.24}}, "uniform_reversal": {"by the layered hexagonal structure": {"motion": "Each buckled layer flattens, and buckles the other way.", "barrier_meV_per_formula_unit": {"r²SCAN+rVV10": 254.2, "r²SCAN": 257.6, "PBEsol": 217.0, "LDA": 215.9, "HSE06": 255.4}, "polarisation_uC_per_cm2": {"r²SCAN+rVV10": 95.4, "r²SCAN": 95.6, "PBEsol": 93.6, "LDA": 94.5}, "steepest_slope_as_a_field_there_and_back_MV_per_cm": {"r²SCAN+rVV10": [25.4, 24.0], "r²SCAN": [25.1, 24.5], "PBEsol": [21.9, 21.8], "LDA": [23.1, 30.1]}, "reversed_state's_energy_meV_per_formula_unit": {"r²SCAN+rVV10": 3.1, "r²SCAN": 3.0, "PBEsol": 1.9, "LDA": 2.7}, "r²SCAN+rVV10": {"anions'_mean_travel_against_the_cations_A": 1.035, "effective_charge_of_an_anion_over_that_travel_e": -3.0, "images": {"charge_switched_uC_per_cm2": [0.0, 0.2, 0.8, 6.6, 28.1, 61.0, 95.3, 121.1, 146.2, 168.9, 183.5, 189.1, 190.8], "energy_meV_per_formula_unit": [0.0, 0.1, 1.2, 25.7, 104.2, 210.4, 253.5, 229.1, 162.4, 81.3, 27.7, 7.7, 3.1], "largest_force_left_eV_per_A": 0.05}}, "top": {"r²SCAN+rVV10": {"a_A": 3.417, "c_A": 4.864, "c_over_a": 1.424, "mean_u": 0.5001, "least_and_most_buckling_of_a_column_A": [-0.03, 0.05], "volume_per_cation_site_A3": 24.59, "by_element": {"Al": {"coordination": 3.5, "bond_A": 1.882, "bader_charge_e": 2.48}, "Sc": {"coordination": 4.1, "bond_A": 2.088, "bader_charge_e": 1.86}, "La": {"coordination": 4.1, "bond_A": 2.339, "bader_charge_e": 1.77}, "N": {"coordination": 3.2, "bond_A": 1.955, "bader_charge_e": -2.16}}, "mean_stress_in_the_plane_GPa": -13.0}, "gap_eV": {"r²SCAN+rVV10": 1.56, "HSE06": 2.15}}}}, "lowest_free_path_found": {"search": "PET-MAD relaxed 10 paths, towards 1 reversed state. The one that was kept, by its r²SCAN+rVV10 top, began as the route by the layered hexagonal structure, taken by single columns. It has 14 high summits in PET-MAD, of which r²SCAN+rVV10 refined 1.", "barrier_meV_per_formula_unit": {"r²SCAN+rVV10": 35.7, "r²SCAN": 33.0, "PBEsol": 32.4, "LDA": 34.6, "HSE06": 31.3}, "PET-MAD": {"deepest_well_on_the_way_under_both_polar_states_meV_per_formula_unit": 11}, "r²SCAN+rVV10": {"barrier_eV_per_cell": 1.71, "barrier_over_the_lowest_uniform_one": 0.14, "columns_at_the_top": {"under a fifth of the way": 9, "on their way": 2, "over four fifths of the way": 13}}, "top": {"r²SCAN+rVV10": {"a_A": 3.417, "c_A": 5.218, "c_over_a": 1.527, "mean_u": 0.5186, "least_and_most_buckling_of_a_column_A": [-0.76, 0.74], "volume_per_cation_site_A3": 26.38, "by_element": {"Al": {"coordination": 3.9, "bond_A": 1.92, "bader_charge_e": 2.48}, "Sc": {"coordination": 4.1, "bond_A": 2.11, "bader_charge_e": 1.88}, "La": {"coordination": 4.1, "bond_A": 2.37, "bader_charge_e": 1.81}, "N": {"coordination": 3.3, "bond_A": 1.988, "bader_charge_e": -2.16}}, "mean_stress_in_the_plane_GPa": -0.2}, "gap_eV": {"r²SCAN+rVV10": 2.55, "HSE06": 3.31}}}, "changes": {"from": "Al0.67Sc0.33N with La on 16.7% of the cation sites, stress-free", "the barrier to uniform reversal by the layered hexagonal structure, in meV per formula unit": {"r²SCAN+rVV10": 103.3, "r²SCAN": 100.4, "PBEsol": 101.5, "LDA": 103.0, "HSE06": 107.8, "methods_agree_on_the_sign": "yes"}, "the barrier on the lowest free path found, in meV per formula unit": {"r²SCAN+rVV10": 0.1, "r²SCAN": 0.0, "PBEsol": 0.1, "LDA": 0.1, "HSE06": 0.2, "methods_agree_on_the_sign": "too close to tell"}, "the polarisation that reverses by the layered hexagonal structure, in μC/cm²": {"r²SCAN+rVV10": -0.5, "r²SCAN": -0.5, "PBEsol": -0.7, "LDA": -0.7, "methods_agree_on_the_sign": "yes"}}, "r²SCAN+rVV10_structure_at_the_top_by_the_layered_hexagonal_structure": {"cell_A": [[10.25, 0.0, 0.0], [0.0, 11.836, 0.0], [0.0, 0.0, 9.729]], "fractional_positions": {"Al": "0.9992 0.0043 0.0122; 0.1646 0.2440 0.9834; 0.0030 0.1580 0.2086; 0.9968 0.0016 0.4384; 0.9918 0.1427 0.7467; 0.1672 0.9326 0.2243; 0.0266 0.5007 0.4629; 0.9924 0.6818 0.7407; 0.1567 0.9294 0.7317; 0.3390 0.1625 0.2122; 0.5144 0.4044 0.2418; 0.5111 0.2441 0.4616; 0.3511 0.5051 0.9987; 0.4730 0.7541 0.0024; 0.5003 0.9252 0.2008; 0.4734 0.7501 0.4441; 0.4928 0.9226 0.7585; 0.8503 0.2398 0.0107; 0.6656 0.1714 0.1984; 0.8356 0.2491 0.4289; 0.6731 0.1588 0.7531; 0.8194 0.9266 0.1972; 0.6734 0.4816 0.4485; 0.8414 0.9230 0.7603", "Sc": "0.1973 0.4061 0.2230; 0.0335 0.5019 0.9877; 0.1473 0.7620 0.9731; 0.1411 0.7734 0.4862; 0.3232 0.9995 0.9835; 0.4967 0.2544 0.9811; 0.3486 0.9901 0.4718; 0.3347 0.1590 0.7401; 0.5252 0.3986 0.6831; 0.3087 0.6762 0.2222; 0.3669 0.5210 0.4499; 0.3085 0.6791 0.7270; 0.6638 0.0075 0.9796; 0.8604 0.4087 0.2240; 0.8062 0.7607 0.9728; 0.6271 0.6611 0.2171", "La": "0.1603 0.2318 0.4784; 0.2152 0.4178 0.7301; 0.9701 0.6810 0.2354; 0.6844 0.0137 0.4832; 0.8829 0.3900 0.7112; 0.6886 0.4898 0.9566; 0.7964 0.7388 0.4930; 0.6216 0.6620 0.7205", "N": "0.9919 0.9981 0.2172; 0.1718 0.2281 0.2166; 0.9652 0.1498 0.4533; 0.1869 0.4327 0.4583; 0.9971 0.9936 0.7340; 0.1414 0.2269 0.7453; 0.0064 0.1606 0.0036; 0.2051 0.4050 0.9919; 0.0333 0.4962 0.2047; 0.1555 0.7794 0.2267; 0.9960 0.6501 0.4960; 0.1600 0.9472 0.4568; 0.0462 0.5330 0.7471; 0.1377 0.7760 0.7312; 0.9777 0.6729 0.9820; 0.1509 0.9293 0.9990; 0.3392 0.0053 0.2196; 0.4965 0.2464 0.2077; 0.3698 0.1585 0.4833; 0.5143 0.3976 0.4559; 0.3266 0.9898 0.7372; 0.5174 0.2308 0.7364; 0.3232 0.1688 0.9692; 0.4934 0.4195 0.9721; 0.3706 0.5030 0.2310; 0.4704 0.7711 0.2087; 0.3112 0.6892 0.4650; 0.5107 0.8939 0.4764; 0.4017 0.5285 0.7189; 0.4583 0.7761 0.7387; 0.3173 0.6618 0.9852; 0.4955 0.9111 0.9834; 0.6596 0.0108 0.2118; 0.8387 0.2341 0.2138; 0.6746 0.2016 0.4560; 0.8707 0.4087 0.4438; 0.6645 0.9955 0.7530; 0.8351 0.2054 0.7274; 0.6824 0.1808 0.9947; 0.8827 0.3901 0.9814; 0.6768 0.4793 0.2361; 0.7741 0.7763 0.2158; 0.5941 0.6328 0.4411; 0.8693 0.9051 0.4679; 0.6925 0.4801 0.6695; 0.8338 0.7654 0.7554; 0.6275 0.6753 0.9874; 0.8412 0.9329 0.9903"}}, "run_times": ["one route's r²SCAN+rVV10 relaxations and elastic bands in our DFT code, with starts and steps from PET-MAD (96 atoms): 1,553 s on 8 vCPUs (Intel Xeon).", "a search for paths with PET-MAD, and its r²SCAN+rVV10 saddles in our DFT code, 2 runs (96 atoms): 2,585 to 6,996 s each on 16 vCPUs (Intel Xeon).", "r²SCAN+rVV10 single points in our DFT code, with a search for lower electronic states and Bader charges (96 atoms): 550 s on 8 vCPUs (AMD EPYC).", "the phases, bands and saddle relaxed again in r²SCAN, in our DFT code, with steps from PET-MAD (96 atoms): 917 s on 8 vCPUs (Intel Xeon).", "r²SCAN single points in our DFT code, with a search for lower electronic states (96 atoms): 264 s on 8 vCPUs (AMD EPYC).", "the phases, bands and saddle relaxed again in PBEsol, in our DFT code, with steps from PET-MAD (96 atoms): 1,404 s on 8 vCPUs (Intel Xeon).", "PBEsol single points in our DFT code, with a search for lower electronic states (96 atoms): 350 s on 8 vCPUs (Intel Xeon).", "the phases, bands and saddle relaxed again in LDA, in our DFT code, with steps from PET-MAD (96 atoms): 1,397 s on 8 vCPUs (Intel Xeon).", "LDA single points in our DFT code, with a search for lower electronic states (96 atoms): 76 s on 8 vCPUs (Intel Xeon).", "HSE06 single points in our DFT code, with a search for lower electronic states (96 atoms): 6,178 s on 16 vCPUs (Intel Xeon).", "r²SCAN+rVV10 single points in our DFT code, with a search for lower electronic states and Berry phases (96 atoms): 1,012 s on 8 vCPUs (AMD EPYC 9755).", "r²SCAN single points in our DFT code, with a search for lower electronic states and Berry phases (96 atoms): 868 s on 8 vCPUs (Intel Xeon).", "PBEsol single points in our DFT code, with a search for lower electronic states and Berry phases (96 atoms): 155 s on 8 vCPUs (AMD EPYC).", "LDA single points in our DFT code, with a search for lower electronic states and Berry phases (96 atoms): 143 s on 8 vCPUs (AMD EPYC)."]}